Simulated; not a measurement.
{"formula": "MnAlSi", "space_group": "Pnma", "property": "infrared spectrum", "method": {"name": "r²SCAN, from the harmonic vibrations at Γ and the Born charges", "program": "dft", "known_error": "In our tests of r²SCAN on 200 measured infrared and Raman lines of 41 crystals, half of the frequencies were within 1.6% and nine in ten within 7%, soft ones worst, but no intensity was compared with a measurement."}, "notes": ["By symmetry, the optical modes are 6Ag + 3B1g + 6B2g + 3B3g, seen in Raman spectra alone; 5B1u + 2B2u + 5B3u, seen in infrared spectra alone; and 3Au, seen in neither.", "Only a few kinds of bond are examined in naming a mode's motion, so it may also stretch others.", "The lines are at their harmonic, transverse frequencies. Stability away from Γ wasn't calculated. Intensities are areas, averaged over directions and for a mole of the formula as it's written. A relative one has the largest as 100, and is null where symmetry forbids the line. Brackets give the direction of the field that is absorbed. Only the main shares of the kinetic energy are given.", "The remaining notes are on the crystal's structure and ground state.", "In an intermetallic compound, boride, carbide or silicide of a transition metal, the gap in r²SCAN can be too wide as well as too narrow."], "caution": "Some of these results are doubtful; see the notes after them.", "structure": {"cell": {"a": 6.014, "b": 3.022, "c": 7.819}, "sites": [["Mn", "4c", 0.1238, 0.25, 0.2446], ["Al", "4c", 0.1275, 0.25, 0.5877], ["Si", "4c", 0.1246, 0.25, 0.9047]], "relaxed_in": "r²SCAN", "starting_structure": "a calculated one from the Open Quantum Materials Database"}, "values": {"infrared_active_lines": 12, "strongest_line_cm-1": 321, "its_intensity_km_per_mol": 1207, "total_intensity_km_per_mol": 4805, "highest_polar_longitudinal_frequency_cm-1": 520, "lines": [{"frequency_cm-1": 175, "symmetry": "Ag", "relative_intensity": null, "raman_active": true, "kinetic_energy": "Mn 38%, Al 32%, Si 30%"}, {"frequency_cm-1": 179, "symmetry": "B3u (∥ a)", "relative_intensity": 0, "raman_active": false, "kinetic_energy": "Si 34%, Mn 34%, Al 32%"}, {"frequency_cm-1": 218, "symmetry": "Au", "relative_intensity": null, "raman_active": false, "kinetic_energy": "Si 54%, Al 25%, Mn 21%"}, {"frequency_cm-1": 228, "symmetry": "B1u (∥ c)", "relative_intensity": 0, "raman_active": false, "kinetic_energy": "Al 52%, Si 46%"}, {"frequency_cm-1": 229, "symmetry": "B2g", "relative_intensity": null, "raman_active": true, "kinetic_energy": "Mn 72%, Si 19%", "motion": "stretches Mn–Si"}, {"frequency_cm-1": 230, "symmetry": "Ag", "relative_intensity": null, "raman_active": true, "kinetic_energy": "Mn 80%, Al 16%"}, {"frequency_cm-1": 238, "symmetry": "B1g", "relative_intensity": null, "raman_active": true, "kinetic_energy": "Mn 87%"}, {"frequency_cm-1": 253, "symmetry": "B3g", "relative_intensity": null, "raman_active": true, "kinetic_energy": "Mn 91%"}, {"frequency_cm-1": 255, "symmetry": "B3u (∥ a)", "relative_intensity": 49, "raman_active": false, "kinetic_energy": "Mn 61%, Si 30%", "motion": "stretches Mn–Si"}, {"frequency_cm-1": 263, "symmetry": "Au", "relative_intensity": null, "raman_active": false, "kinetic_energy": "Mn 67%, Al 31%"}, {"frequency_cm-1": 275, "symmetry": "B1g", "relative_intensity": null, "raman_active": true, "kinetic_energy": "Si 82%, Al 17%", "motion": "stretches Mn–Si"}, {"frequency_cm-1": 279, "symmetry": "Ag", "relative_intensity": null, "raman_active": true, "kinetic_energy": "Mn 63%, Si 24%"}, {"frequency_cm-1": 283, "symmetry": "B2u (∥ b)", "relative_intensity": 42, "raman_active": false, "kinetic_energy": "Si 73%, Al 16%", "motion": "stretches Mn–Si"}, {"frequency_cm-1": 293, "symmetry": "B1u (∥ c)", "relative_intensity": 93, "raman_active": false, "kinetic_energy": "Mn 43%, Si 43%", "motion": "stretches Mn–Si"}, {"frequency_cm-1": 298, "symmetry": "B3g", "relative_intensity": null, "raman_active": true, "kinetic_energy": "Si 82%", "motion": "stretches Mn–Si"}, {"frequency_cm-1": 315, "symmetry": "Au", "relative_intensity": null, "raman_active": false, "kinetic_energy": "Si 44%, Al 44%", "motion": "stretches Al–Si and Mn–Si"}, {"frequency_cm-1": 321, "symmetry": "B2u (∥ b)", "relative_intensity": 100, "raman_active": false, "kinetic_energy": "Al 59%, Mn 39%"}, {"frequency_cm-1": 325, "symmetry": "B2g", "relative_intensity": null, "raman_active": true, "kinetic_energy": "Al 43%, Mn 40%, Si 17%"}, {"frequency_cm-1": 328, "symmetry": "B3u (∥ a)", "relative_intensity": 98, "raman_active": false, "kinetic_energy": "Mn 53%, Al 32%, Si 15%"}, {"frequency_cm-1": 331, "symmetry": "B1u (∥ c)", "relative_intensity": 1, "raman_active": false, "kinetic_energy": "Mn 53%, Al 25%, Si 22%"}, {"frequency_cm-1": 335, "symmetry": "Ag", "relative_intensity": null, "raman_active": true, "kinetic_energy": "Si 79%", "motion": "stretches Mn–Si"}, {"frequency_cm-1": 347, "symmetry": "B2g", "relative_intensity": null, "raman_active": true, "kinetic_energy": "Mn 48%, Al 48%"}, {"frequency_cm-1": 358, "symmetry": "B1u (∥ c)", "relative_intensity": 14, "raman_active": false, "kinetic_energy": "Mn 46%, Al 39%"}, {"frequency_cm-1": 366, "symmetry": "B2g", "relative_intensity": null, "raman_active": true, "kinetic_energy": "Si 82%", "motion": "stretches Mn–Si"}, {"frequency_cm-1": 378, "symmetry": "B3g", "relative_intensity": null, "raman_active": true, "kinetic_energy": "Al 83%", "motion": "stretches Al–Si"}, {"frequency_cm-1": 384, "symmetry": "B1g", "relative_intensity": null, "raman_active": true, "kinetic_energy": "Al 74%", "motion": "stretches Al–Si and Mn–Si"}, {"frequency_cm-1": 407, "symmetry": "B3u (∥ a)", "relative_intensity": 0, "raman_active": false, "kinetic_energy": "Al 60%, Si 39%", "motion": "stretches Al–Si"}, {"frequency_cm-1": 425, "symmetry": "Ag", "relative_intensity": null, "raman_active": true, "kinetic_energy": "Al 69%, Si 24%"}, {"frequency_cm-1": 435, "symmetry": "B2g", "relative_intensity": null, "raman_active": true, "kinetic_energy": "Si 55%, Mn 27%, Al 18%", "motion": "stretches Mn–Si and Al–Si"}, {"frequency_cm-1": 460, "symmetry": "B3u (∥ a)", "relative_intensity": 0, "raman_active": false, "kinetic_energy": "Si 56%, Al 44%", "motion": "stretches Al–Si and Mn–Si"}, {"frequency_cm-1": 519, "symmetry": "Ag", "relative_intensity": null, "raman_active": true, "kinetic_energy": "Al 61%, Si 38%", "motion": "stretches Al–Si"}, {"frequency_cm-1": 520, "symmetry": "B1u (∥ c)", "relative_intensity": 0, "raman_active": false, "kinetic_energy": "Si 49%, Al 44%", "motion": "stretches Al–Si"}, {"frequency_cm-1": 520, "symmetry": "B2g", "relative_intensity": null, "raman_active": true, "kinetic_energy": "Al 71%, Si 23%", "motion": "stretches Al–Si and Mn–Si"}]}, "ground_state": {"method": "r²SCAN", "program": "dft", "energy_above_hull_meV_per_atom": 62, "magnetic_order": "none"}, "notes_on_the_results": {"notes": ["The second strongest line, at 328 cm⁻¹, is 98% as strong as the strongest, so a small error could make them change places.", "The Born charges, as means over directions and each element's atoms, are −6.68 for Mn, 2.94 for Al and 3.74 for Si.", "The remaining notes are on the crystal's structure and ground state.", "The crystal lies 62 meV per atom above another structure of this formula, one from our own calculations in space group P4/nmm."]}, "run_times": {"this_property": ["r²SCAN DFPT Γ-point phonons, permittivity and Born charges with their ground state (12 atoms, 168 k-points, further k-points of its own for the field's response): 36 s on 16 vCPUs (AMD EPYC)."]}}